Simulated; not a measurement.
{"formula": "C16H13NO2S", "space_group": "Cc", "property": "electric field gradients and quadrupole couplings", "method": {"name": "r²SCAN+rVV10", "program": "dft", "known_error": "In our tests on 74 crystals, 83 quadrupole couplings of various elements lay typically 10% from the measured ones, and within 25% four times in five, though small ones can be far off."}, "notes": ["The gradients are for atoms at rest. Vzz is the tensor's principal value of largest size. A coupling is the size of eQVzz/h, for the isotope's tabulated quadrupole moment Q (Stone, IAEA, INDC(NDS)-0833, 2021). A site's number counts its element's sites in the structure's order.", "Our tests had no ²H, and no ¹⁴N in a molecule. Where water or a CH₃, NH₃ or NH₄ group turns, a measured coupling is an average, and can be far smaller.", "The remaining notes are on the crystal's structure and ground state.", "In a crystal of molecules, the gap in r²SCAN+rVV10 was typically 35 to 45% narrower than by G₀W₀ in our tests."], "caution": "Some of these results are doubtful; see the notes after them.", "values": {"sites": {"C1": {"Vzz_1e21_V_per_m2": 2.71, "asymmetry": 0.14}, "C2": {"Vzz_1e21_V_per_m2": -3.67, "asymmetry": 0.07}, "C3": {"Vzz_1e21_V_per_m2": -2.39, "asymmetry": 0.63}, "C4": {"Vzz_1e21_V_per_m2": -1.22, "asymmetry": 0.89}, "C5": {"Vzz_1e21_V_per_m2": 1.91, "asymmetry": 0.25}, "C6": {"Vzz_1e21_V_per_m2": 3.17, "asymmetry": 0.31}, "C7": {"Vzz_1e21_V_per_m2": 0.89, "asymmetry": 0.49}, "C8": {"Vzz_1e21_V_per_m2": 3.24, "asymmetry": 0.23}, "C9": {"Vzz_1e21_V_per_m2": 2.19, "asymmetry": 0.08}, "C10": {"Vzz_1e21_V_per_m2": 1.82, "asymmetry": 0.53}, "C11": {"Vzz_1e21_V_per_m2": 1.81, "asymmetry": 0.15}, "C12": {"Vzz_1e21_V_per_m2": 2.46, "asymmetry": 0.09}, "C13": {"Vzz_1e21_V_per_m2": -3.44, "asymmetry": 0.59}, "C14": {"Vzz_1e21_V_per_m2": 2.05, "asymmetry": 0.37}, "C15": {"Vzz_1e21_V_per_m2": -3.52, "asymmetry": 0.46}, "C16": {"Vzz_1e21_V_per_m2": 4.85, "asymmetry": 1.0}, "H1": {"Vzz_1e21_V_per_m2": 2.75, "asymmetry": 0.02, "isotope": "2H", "quadrupole_coupling_size_MHz": 0.19, "highest_NQR_line_MHz": 0.143}, "H2": {"Vzz_1e21_V_per_m2": 2.73, "asymmetry": 0.04, "isotope": "2H", "quadrupole_coupling_size_MHz": 0.189, "highest_NQR_line_MHz": 0.143}, "H3": {"Vzz_1e21_V_per_m2": 2.81, "asymmetry": 0.05, "isotope": "2H", "quadrupole_coupling_size_MHz": 0.194, "highest_NQR_line_MHz": 0.148}, "H4": {"Vzz_1e21_V_per_m2": 2.86, "asymmetry": 0.09, "isotope": "2H", "quadrupole_coupling_size_MHz": 0.198, "highest_NQR_line_MHz": 0.153}, "H5": {"Vzz_1e21_V_per_m2": 2.95, "asymmetry": 0.08, "isotope": "2H", "quadrupole_coupling_size_MHz": 0.204, "highest_NQR_line_MHz": 0.157}, "H6": {"Vzz_1e21_V_per_m2": 2.9, "asymmetry": 0.09, "isotope": "2H", "quadrupole_coupling_size_MHz": 0.201, "highest_NQR_line_MHz": 0.155}, "H7": {"Vzz_1e21_V_per_m2": 2.79, "asymmetry": 0.03, "isotope": "2H", "quadrupole_coupling_size_MHz": 0.193, "highest_NQR_line_MHz": 0.146}, "H8": {"Vzz_1e21_V_per_m2": 2.93, "asymmetry": 0.07, "isotope": "2H", "quadrupole_coupling_size_MHz": 0.202, "highest_NQR_line_MHz": 0.155}, "H9": {"Vzz_1e21_V_per_m2": 2.63, "asymmetry": 0.06, "isotope": "2H", "quadrupole_coupling_size_MHz": 0.182, "highest_NQR_line_MHz": 0.139}, "H10": {"Vzz_1e21_V_per_m2": 2.8, "asymmetry": 0.06, "isotope": "2H", "quadrupole_coupling_size_MHz": 0.193, "highest_NQR_line_MHz": 0.148}, "H11": {"Vzz_1e21_V_per_m2": 2.81, "asymmetry": 0.02, "isotope": "2H", "quadrupole_coupling_size_MHz": 0.194, "highest_NQR_line_MHz": 0.147}, "H12": {"Vzz_1e21_V_per_m2": 2.75, "asymmetry": 0.05, "isotope": "2H", "quadrupole_coupling_size_MHz": 0.19, "highest_NQR_line_MHz": 0.145}, "H13": {"Vzz_1e21_V_per_m2": 2.6, "asymmetry": 0.07, "isotope": "2H", "quadrupole_coupling_size_MHz": 0.18, "highest_NQR_line_MHz": 0.138}, "O1": {"Vzz_1e21_V_per_m2": 16.9, "asymmetry": 0.96, "isotope": "17O", "quadrupole_coupling_size_MHz": 10.5, "highest_NQR_line_MHz": 2.79}, "O2": {"Vzz_1e21_V_per_m2": 17.0, "asymmetry": 0.9, "isotope": "17O", "quadrupole_coupling_size_MHz": 10.5, "highest_NQR_line_MHz": 2.82}, "N": {"Vzz_1e21_V_per_m2": -7.83, "asymmetry": 0.24, "Vzz_axis": "towards a neighbouring C", "isotope": "14N", "quadrupole_coupling_size_MHz": 3.87, "highest_NQR_line_MHz": 3.13}, "S": {"Vzz_1e21_V_per_m2": -23.2, "asymmetry": 0.79, "isotope": "33S", "quadrupole_coupling_size_MHz": 38.9, "highest_NQR_line_MHz": 21.3}}}, "structure": {"cell": {"a": 10.776, "b": 13.148, "c": 8.962, "beta": 95.71}, "sites": [["C", "4a", 0, 0.0189, 0], ["C", "4a", 0.059, 0.3112, 0.33], ["C", "4a", 0.0959, 0.1773, 0.5214], ["C", "4a", 0.1044, 0.2798, 0.4764], ["C", "4a", 0.1431, 0.1493, 0.6657], ["C", "4a", 0.1605, 0.353, 0.576], ["C", "4a", 0.1709, 0.4611, 0.5268], ["C", "4a", 0.2008, 0.2209, 0.7656], ["C", "4a", 0.2077, 0.3223, 0.7182], ["C", "4a", 0.2553, 0.1908, 0.9162], ["C", "4a", 0.2665, 0.2635, 0.0327], ["C", "4a", 0.2992, 0.0918, 0.9448], ["C", "4a", 0.3218, 0.2331, 0.1697], ["C", "4a", 0.354, 0.0614, 0.0858], ["C", "4a", 0.3645, 0.1345, 0.1966], ["C", "4a", 0.4065, 0.2239, 0.4084], ["H", "4a", 0.0866, 0.0543, 0.0468], ["H", "4a", 0.0802, 0.4925, 0.4849], ["H", "4a", 0.2098, 0.4917, 0.1199], ["H", "4a", 0.1357, 0.0712, 0.7018], ["H", "4a", 0.23, 0.3396, 0.0163], ["H", "4a", 0.255, 0.378, 0.7925], ["H", "4a", 0.2305, 0.4663, 0.4351], ["H", "4a", 0.294, 0.0367, 0.8549], ["H", "4a", 0.3539, 0.2192, 0.5059], ["H", "4a", 0.3894, 0.015, 0.6058], ["H", "4a", 0.4418, 0.5008, 0.5885], ["H", "4a", 0.4495, 0.4286, 0.422], ["H", "4a", 0.5009, 0.2524, 0.4388], ["O", "4a", 0.3426, 0.2896, 0.2976], ["O", "4a", 0.4136, 0.125, 0.3418], ["N", "4a", 0.0249, 0.3406, 0.211], ["S", "4a", 0.0273, 0.0912, 0.3888]], "relaxed_in": "r²SCAN+rVV10", "starting_structure": "a measured one from the Crystallography Open Database"}, "ground_state": {"method": "r²SCAN+rVV10", "program": "dft", "energy_above_hull_meV_per_atom": 233, "magnetic_order": "none"}, "notes_on_the_results": {"notes": ["By Löwdin's projections, N's p orbital along the axis of Vzz holds 1.49 electrons, and the two across it 1.12 each on average. These counts move charge from anions to cations, so they compare only between sites with like neighbours, and to about 0.03 electron. In our tests such counts followed large changes of a gradient, but not always those of about 10%.", "Where the asymmetry is near 1, Vzz's sign and axis say little.", "The remaining notes are on the crystal's structure and ground state.", "Its volume ends 7% smaller than in the measured structure from which it began. The calculation leaves out thermal and zero-point expansion."]}, "run_times": {"this_property": ["r²SCAN+rVV10 single point with electric field gradients (66 atoms, 75 k-points): 48 s on 16 vCPUs (Intel Xeon).", "r²SCAN+rVV10 single point (66 atoms, 75 k-points): 55 s on 16 vCPUs (Intel Xeon).", "Together these used 27 vCPU-minutes."]}}